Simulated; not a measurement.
{"formula": "TiCuIn", "space_group": "Cmcm", "property": "magnetic ordering temperature, exchange couplings and magnons", "method": {"name": "r²SCAN linear response, with a classical Monte Carlo", "program": "The DFT code and UppASD 6.0.2"}, "notes": ["The spins are turned slightly, with all the electrons free to relax, and the energy is mapped on E = −Σ J e·e over pairs of unit vectors, so a positive J favours parallel spins.", "The model leaves out anisotropy, which can hold a collinear order against a small gain.", "The Curie–Weiss temperature is much rougher than an ordering temperature, and can have the wrong sign where couplings compete.", "A coupling's neighbours are the number of such pairs that an atom of its first site has, on average."], "caution": "Some of these results are doubtful; see the notes after them.", "values": {"neel_temperature_K": null, "mean_field_temperature_K": null, "curie_weiss_temperature_K": 40, "model_keeps_the_order": false, "magnon_bandwidth_meV": null, "mean_spins_with_what_they_induce_μB": {"Ti": 0.65}, "chief_couplings": [{"pair": "Ti–Ti", "distance_Å": 2.97, "neighbours": 2, "spins": "parallel", "J_meV": 10.6}, {"pair": "Ti–Ti", "distance_Å": 4.25, "neighbours": 2, "spins": "parallel", "J_meV": -3.9}, {"pair": "Ti–Ti", "distance_Å": 4.5, "neighbours": 4, "spins": "half opposed", "J_meV": -2.8}, {"pair": "Ti–Ti", "distance_Å": 5.2, "neighbours": 4, "spins": "opposed", "J_meV": 1.3}, {"pair": "Ti–Ti", "distance_Å": 5.82, "neighbours": 4, "spins": "half opposed", "J_meV": 2.6}, {"pair": "Ti–Ti", "distance_Å": 6.03, "neighbours": 4, "spins": "opposed", "J_meV": -1.3}, {"pair": "Ti–Ti", "distance_Å": 10.07, "neighbours": 4, "spins": "half opposed", "J_meV": -1.6}, {"pair": "Ti–Ti", "distance_Å": 10.07, "neighbours": 4, "spins": "half opposed", "J_meV": 0.0}]}, "structure": {"cell": {"a": 4.271, "b": 10.818, "c": 4.254}, "sites": [["Ti", "4c", 0, 0.0958, 0.25], ["Cu", "4c", 0, 0.7541, 0.25], ["In", "4c", 0, 0.3998, 0.25]], "relaxed_in": "r²SCAN", "starting_structure": "a calculated one from the Open Quantum Materials Database"}, "ground_state": {"method": "r²SCAN", "program": "dft", "energy_above_hull_meV_per_atom": 43, "magnetic_order": "antiferromagnetic", "kind_of_order_is_decided_in_this_method": false}, "notes_on_the_results": {"notes": ["In this calculation it is a metal.", "All of one atom's couplings add up to: Ti +18.6 meV. In such a sum each counts as positive where it favours this order. The model fades them out between 12 and 24 Å, and each sum is of the faded ones, though the chief couplings are given whole. Couplings that aren't listed change these sums markedly. Pairs that the crystal's symmetry relates have different couplings in this order, which no Heisenberg model on a rigid lattice would give. The couplings are therefore averaged, and then add up to: Ti +18.0 meV. In the model, parallel spins lie 3.8 meV per spin above this order, with the structure held.", "Cooled in UppASD, the model ends in a spiral or canted state, 7.1 meV per spin below this order. That gain is 44.2% of the cooled state's energy. In that state the Ti–Ti pairs at 2.97 Å that are parallel in this order have a mean cosine of +0.10, and the Ti–Ti pairs at 4.25 Å that are parallel in this order have a mean cosine of −0.98. That is for the averaged couplings. With those that were calculated, a small turn lowers this order's energy markedly, so a canted state or another order may lie lower.", "In a classical Monte Carlo (UppASD) the cooled state orders at 83 K, against 121 K in mean field. Since that state isn't the collinear order that was calculated, neither of its temperatures is given as a value. Couplings from small turns may not hold so far from the calculated order, so they suggest only that turning some spins would lower it. Moments this small change their size as they turn, which the model leaves out, so the temperatures may be wrong by a factor of two or more.", "The response is on a k-mesh of 490 points, with a smearing of 0.1 eV.", "A metal's distant couplings converge slowly. In our test on 142 metals of up to 16 atoms, by the force theorem, a k-mesh 1.5 times as fine, with the couplings faded out by 36 Å, changed the mean-field temperature by a median 1%. It changed those stiffnesses and magnon speeds that we would give as values by a median 3%, and one in ten by over 14%, and it reversed the order's stability against small turns in 9 of the metals.", "The remaining notes are on the crystal's structure and ground state.", "The magnetic order is undecided, since the lowest states are too close to rank with confidence. DFT often gives a metal weak moments that the real one lacks, so this one's may not be real."]}, "run_times": {"this_property": ["r²SCAN single point (12 atoms, 80 k-points, spin-polarised, light settings): 17 s on 4 vCPUs (AMD EPYC).", "r²SCAN single point with exchange couplings (12 atoms, 490 k-points, spin-polarised): 25 min on 16 vCPUs (Intel Xeon).", "UppASD, classical Heisenberg Monte Carlo temperature scan with the model's ground state (4 spins and 2,392 couplings per cell, supercells of some thousands of spins): 8.6 min on 4 vCPUs (AMD EPYC).", "Together these used 7.2 vCPU-hours."]}}